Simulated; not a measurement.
{"formula": "CuGaS2", "space_group": "I-42d", "property": "relaxed structure and ground state", "method": {"name": "PBEsol", "program": "VASP 6.6.1", "in_general": "The crystal is relaxed with density functional theory in VASP, a plane-wave PAW code, using PBEsol, a GGA functional, with spin. DFT starts from a learned potential's guess (PET-MAD or PET-OMat) where that lies near the starting structure, and from the starting structure too where the guess goes far. A few collinear magnetic orders are tried wherever a moment survives, and the relaxation keeps the starting symmetry unless such an order lowers it. All this is at 0 K, for perfectly ordered crystals, without zero-point energy, spin–orbit coupling, a Hubbard U or long-range dispersion forces. VASP gives the energies, forces and stresses, and our own optimiser moves the atoms and the cell, with the stress corrected for the finite cutoff."}, "values": {"volume_Å3_per_atom": 18.3, "density_g_per_cm3": 4.48, "formation_energy_eV_per_atom": -0.608, "band_gap_eV": 0.81, "least_direct_gap_eV": 0.81, "magnetic_order": "none"}, "structure": {"cell": {"a": 5.283, "c": 10.491}, "sites": [["Cu", "4a", 0, 0, 0], ["Ga", "4b", 0, 0, 0.5], ["S", "8d", 0.2456, 0.25, 0.125]], "relaxed_in": "PBEsol", "starting_structure": "a measured one from the Crystallography Open Database", "before_relaxation": {"space_group": "I-42d", "cell": {"a": 5.347, "c": 10.474}, "sites": [["Cu", "4a", 0, 0, 0], ["Ga", "4b", 0, 0, 0.5], ["S", "8d", 0.2538, 0.25, 0.125]]}}, "measured": ["Measured at an unlisted temperature: a = 5.347 Å and c = 10.474 Å (Abrahams and Bernstein, The Journal of Chemical Physics, 1973; COD 9009886). The relaxed volume is 2.2% smaller. In the measured cell, the relaxed fractional coordinates put every atom within 0.05 Å of its measured place."], "notes_on_the_results": {"notes": ["Relaxed CuGaS₂: space group I-42d, 8 atoms in the primitive cell, 18.30 Å³ per atom, 4.48 g/cm³", "Neighbours: Cu has 4 S at 2.27 Å [CuS₄ tetrahedron]. Ga has 4 S at 2.30 Å [GaS₄ tetrahedron]. S has 2 Cu at 2.27 Å and 2 Ga at 2.30 Å. The shortest Cu–Cu distance is 3.72 Å, Cu–Ga 3.72 Å and Ga–Ga 3.72 Å.", "Formation energy: −0.608 eV per atom, from fcc Cu (space group Fm-3m), α-Ga (space group Cmce) and orthorhombic S₈ (space group Fddd).", "Magnetism: no moments survive from a start with parallel spins.", "Band gap (PBEsol): 0.81 eV, direct, at Γ."]}, "run_times": {"this_calculation": ["VASP, PBEsol single point, 3 runs (8 atoms): from 17 s (32 k-points, spin-polarised, light settings) to 22 s (147 k-points) on 16 vCPUs (Intel Xeon), summing to 58 s.", "The learned potential PET-OMat, finite-difference Hessian to precondition DFT's relaxation (8 atoms): 11 s on 4 vCPUs (AMD EPYC).", "VASP, PBEsol relaxation (8 atoms, 75 k-points, 3 steps): 37 s on 16 vCPUs (AMD EPYC).", "VASP, PBEsol single point with band energies (8 atoms, 147 k-points, bands at 93 k-points): 35 s on 16 vCPUs (Intel Xeon).", "Together these used 35 vCPU-minutes."]}}